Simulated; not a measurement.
{"formula": "NpO3", "space_group": "I4/mcm", "property": "magnetic ground state among collinear orders", "method": {"name": "r²SCAN+U (U = 1 eV on Np)", "program": "dft", "known_error": "Our tests don't give its error for the magnetic order of a compound of Np or Pu, and it can choose the wrong order, or give one to a crystal that really has none."}, "notes": ["The moments are spins alone, and a site's is that within a sphere whose radius is about 0.4 of its atom's shortest bond.", "A label such as O2 counts that element's sites, in the structure's order.", "The values with spin–orbit coupling rest on a further run, with no atom moved and the spins started along c. All the others leave it out. A small change in an actinide's spin doesn't show that the coupling matters little.", "The moments on neptunium are the spins alone, without the orbital moment, which opposes the spin and is usually as large or larger. The real moments on neptunium, and their order, may be quite different, or they may vanish.", "With spin–orbit coupling a gap in r²SCAN+U is usually too narrow, so it needn't be nearer the real one than the gap without."], "caution": "Some of these results are doubtful; see the notes after them.", "values": {"magnetic_order": "antiferromagnetic", "kind_of_order_is_decided_in_this_method": true, "net_moment_μB_per_formula_unit": 0.0, "site_moments_μB": {"Np": [0.95, -0.95], "O2": [0.03, -0.03]}, "with_spin_orbit": {"sizes_of_spin_moments_μB": {"Np": 0.88}}, "without_it_on_the_same_k_points": {"sizes_of_spin_moments_μB": {"Np": 0.95}}, "list_of_orders": [{"order": "the ground state's order (spins opposed in all of the Np–Np pairs at 4.13 Å, all at 4.18 Å and none at 5.91 Å)", "energy_meV_per_magnetic_atom": -23}, {"order": "spins opposed in all of the Np–Np pairs at 4.13 Å, half at 4.18 Å and all at 5.91 Å", "energy_meV_per_magnetic_atom": -18.9}, {"order": "spins opposed in all of the Np–Np pairs at 4.13 Å, none at 4.18 Å and none at 5.91 Å", "energy_meV_per_magnetic_atom": -14.3}, {"order": "spins opposed in half of the Np–Np pairs at 4.13 Å, half at 4.18 Å and all at 5.91 Å", "energy_meV_per_magnetic_atom": -12.0}, {"order": "parallel spins", "energy_meV_per_magnetic_atom": 0}]}, "structure": {"cell": {"a": 5.908, "c": 8.252}, "sites": [["Np", "4d", 0, 0.5, 0], ["O", "4b", 0, 0.5, 0.25], ["O", "8h", 0.2225, 0.7225, 0]], "relaxed_in": "r²SCAN+U (U = 1 eV on Np)", "starting_structure": "a guess, made by putting other elements into another crystal's structure, and relaxing or resizing it with learned potentials"}, "ground_state": {"method": "r²SCAN+U", "program": "dft", "energy_above_hull_meV_per_atom": 0}, "notes_on_the_results": {"notes": ["By their coarse meshes of k-points, the list's energies can be several meV off.", "Spins are opposed in all of the Np–Np pairs at 4.13 Å and in all at 4.18 Å. The spins form alternating (101) layers, 2.4 Å apart. The pairs that O bridges at over 140° are Np–O–Np at 4.13 Å (180°) and 4.18 Å (180°), all opposed.", "This is the lowest state found from ten collinear starts. The list's distances and energies, per Np, are from rougher runs with fewer k-points, on the structure relaxed from parallel spins. With the full k-points, and relaxed only where that promised a gain, this state lies 23 meV per Np below parallel spins. Relaxing this order promised next to no gain, so its structure is the one to which the parallel start relaxed. The list leaves out further states, from −11.0 up.", "The electrons with a U may settle in several states, and this is the lowest that a search found in this cell."]}}